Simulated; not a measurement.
{"material": "amorphous ZrO₂", "defect": "interstitial Al", "method": "These results are calculated by density functional theory, in the hybrid HSE06 unless a key names another functional. The film is modelled by 6 periodic cells, with no surface, which were chosen from 12 for a low energy and a wide gap. First the learned potential PET-MAD-S 1.6 quenched them from the melt at about 70 K/ps, with springs to keep hot anions from pairing. r²SCAN then aged each by keeping whichever of over 100 local disturbances lowered it, and r²SCAN+rVV10 relaxed it to zero stress. Plain r²SCAN then relaxed its atoms once more. Each site is a random hollow of a cell. The film only relaxes about the defect, and isn't melted or annealed with it, so an impurity that was there during growth may be bonded otherwise. The search can move the defect by a bond or more, and to another place at each charge. Our plane-wave PAW DFT code relaxed each charge at fixed volume and spin, first in r²SCAN (500 eV) from distorted starts and from the neighbouring charges' structures, and then in HSE06 (450 eV) from the best of those, at Γ. Spin–orbit coupling and zero-point motion are left out. Charged cells have Kumagai and Oba's correction, and vertical levels that of Gake et al., both in our own code, with the film's dielectric constants from perturbation theory in r²SCAN, at Γ in one to three of its cells.", "known_error": "In our tests, mostly on vacancies, H and main-group guests in oxides and nitrides, a site's thermodynamic level in HSE06 moved by 0.05 eV in VASP at the same structures (root mean square), by 0.2 in a cell four times as large, and by 0.2 with 60% more starts, which moved a mean of six sites by 0.1. Most hardly moved, and a few by 1 eV or more. Those starts moved HSE06's vertical levels by 0.4 eV, and formation energies in both HSE06 and r²SCAN by 0.2, apart from two sites in Si₃N₄. Where we compared them, HSE06's gaps of such cells lay from about 1.5 eV under measured ones (SiO₂ and AlN) to about 1 over (Nb₂O₅), so whether a level near an edge is in a real film's gap isn't settled.", "check_against_measurements": "In HSE06, eleven vertical levels in amorphous oxides were 0.9 eV from measured absorption, photoemission and detrapping energies (root mean square), which misses our bar of 0.6, though an absorption also has the attraction that these leave out. The error in a change was 1.2 eV, against 2.1 for predicting none. HSE06's thermodynamic levels in two silicate glasses failed against redox potentials in melts: under 80% of pairs were in order, and changes were worse than predicting none. A melt compensates each charge and these cells don't, and the errors follow the defect's charge, by about 1 eV for each unit.", "definitions": "A level is the Fermi level at which two relaxed charges are equal in energy, whatever barrier lies between them. A vertical level keeps the atoms of its first charge, and has no attraction between electron and hole. Each method's edges are its own highest filled and lowest empty levels of the same cell with nothing added. They can be tail states, and they and the film's own traps can lie on the miscoordinated atoms that a fast quench leaves. U is the level at which a charge gains an electron less that at which it loses one. It is given only at sites where every carrier is on or beside the defect, and the spin on the Al changes in both steps with no bond between anions made or broken, so its mean needn't be the difference of the mean levels. A carrier counts as spread if under about half of it lies in a sphere of 15 atoms' volume. So small a cell can't hold a shallow, hydrogen-like state. A state with no unpaired electron is spin-restricted. Each method has its own state of each charge, which is the lowest that it found, except that one with a spread carrier has to be 0.7 eV lower to count, and one with a carrier trapped elsewhere 0.5 eV. Charges that weren't tried can be lower, as the film itself can trap further carriers. A bond is any contact within 0.45 Å of the covalent radii's sum that no third atom bridges at over 80°. Formation energies have the Fermi level at the method's own valence edge, and exchange atoms with fcc Al. They leave out what the glass itself gained, where undoing the defect shows a gain. If the Al held all the change, its formal valence would be the charge. An atom's spin or share is that in its Voronoi cell.", "charges_tried": ["+3", "+2", "+1"], "site": "4 of 6", "place_angstrom": [2.89, 7.39, 10.3], "the_host_cells_atoms_by_number_of_bonds_in_r2scan": {"O": {"2": 1, "3": 39, "4": 31, "5": 1}, "Zr": {"5": 1, "6": 10, "7": 18, "8": 6, "9": 1}}, "structure_before_relaxing_made_from_the_r2scan_host": {"lattice_angstrom": [[11.041, -0.107, 0.122], [-0.105, 10.782, 0.028], [0.122, 0.026, 10.953]], "positions_angstrom": {"O1": [5.51, 8.08, 8.32], "O2": [8.86, 9.59, 6.84], "O3": [7.61, 2.28, 3.08], "O4": [1.16, 2.98, 8.62], "O5": [11.15, 0.5, 3.02], "O6": [10.38, 8.75, 3.16], "O7": [1.52, 3.02, 2.98], "O8": [6.47, 6.99, 5.69], "O9": [3.62, 4.67, 4.07], "O10": [1.68, 5.75, 6.64], "O11": [10.13, 2.62, 3.97], "O12": [0.01, 10.02, 5.31], "O13": [8.97, 2.96, 6.81], "O14": [3.44, 6.19, 1.74], "O15": [5.95, 10.81, 1.0], "O16": [10.96, 1.45, 0.61], "O17": [1.36, 7.7, 2.43], "O18": [6.65, 10.37, 7.87], "O19": [3.98, 9.47, 10.57], "O20": [6.3, 4.5, 7.44], "O21": [0.98, 7.93, 10.6], "O22": [0.72, 5.46, 1.34], "O23": [4.55, 5.43, 10.55], "O24": [4.47, 9.23, 6.11], "O25": [5.47, 8.26, 1.84], "O26": [9.02, 11.32, 9.09], "O27": [6.74, 1.75, 6.03], "O28": [7.2, 5.17, 1.77], "O29": [3.93, 6.95, 5.13], "O30": [5.68, 6.32, 3.46], "O31": [2.52, 0.99, 10.52], "O32": [7.64, -1.32, 10.39], "O33": [5.76, 2.84, 0.75], "O34": [9.82, 8.29, 8.94], "O35": [1.56, 7.88, 5.03], "O36": [2.75, 9.08, 8.3], "O37": [1.91, 10.08, 1.52], "O38": [4.08, 3.5, 6.29], "O39": [7.22, 4.72, 9.86], "O40": [0.88, 5.55, 4.19], "O41": [8.94, 8.22, 0.98], "O42": [7.56, 8.13, 3.37], "O43": [6.88, 9.59, 5.28], "O44": [6.84, 4.45, 4.73], "O45": [9.06, 0.79, 5.12], "O46": [0.67, 7.89, 7.31], "O47": [8.34, 10.53, 2.71], "O48": [5.5, -0.41, 3.36], "O49": [9.83, 6.15, 10.54], "O50": [5.21, 0.97, 9.47], "O51": [3.99, 3.34, 8.91], "O52": [4.86, 1.91, 4.15], "O53": [9.47, 3.35, 9.7], "O54": [9.57, 6.08, 2.7], "O55": [1.84, 5.56, 9.3], "O56": [7.26, 2.23, 8.6], "O57": [9.19, 7.46, 5.36], "O58": [6.47, 7.07, 10.67], "O59": [8.13, 1.59, 0.54], "O60": [2.18, 0.72, 4.27], "O61": [10.13, 5.5, 7.65], "O62": [3.83, 1.21, 1.72], "O63": [4.37, 0.84, 7.04], "O64": [9.39, 4.86, 4.84], "O65": [3.43, 8.74, 3.34], "O66": [2.5, 3.34, 0.59], "O67": [1.54, 2.87, 5.88], "O68": [10.7, 0.94, 7.19], "O69": [9.55, 3.51, 1.63], "O70": [7.68, 6.7, 8.24], "O71": [0.52, 10.59, 9.18], "O72": [4.08, 5.98, 7.49], "Zr73": [10.72, 9.62, 7.65], "Zr74": [2.8, 7.58, 6.77], "Zr75": [7.3, 9.25, 1.59], "Zr76": [3.0, 2.78, 4.47], "Zr77": [8.45, 4.33, 8.25], "Zr78": [0.15, 6.69, 9.0], "Zr79": [5.44, 2.51, 7.7], "Zr80": [7.26, 0.61, 10.04], "Zr81": [8.38, 7.53, 10.12], "Zr82": [1.66, 1.44, 1.62], "Zr83": [7.89, 3.7, 0.48], "Zr84": [10.78, 4.38, 3.03], "Zr85": [10.85, 1.71, 9.5], "Zr86": [5.32, 11.05, 5.41], "Zr87": [4.04, 9.83, 1.67], "Zr88": [5.87, 1.57, 2.38], "Zr89": [5.1, 5.24, 5.52], "Zr90": [5.41, 8.26, 4.19], "Zr91": [10.85, 6.29, 5.84], "Zr92": [1.23, 9.45, 3.61], "Zr93": [1.96, 9.71, 10.28], "Zr94": [7.88, 6.15, 3.91], "Zr95": [2.4, 4.1, 7.58], "Zr96": [9.0, 9.47, 4.52], "Zr97": [2.4, 5.25, 0.23], "Zr98": [5.48, 6.19, 1.32], "Zr99": [2.59, 6.54, 3.58], "Zr100": [8.26, 3.01, 4.91], "Zr101": [0.26, 1.38, 5.06], "Zr102": [9.49, 1.45, 2.2], "Zr103": [7.15, 8.35, 7.05], "Zr104": [4.1, 2.28, 10.67], "Zr105": [10.69, 7.28, 1.55], "Zr106": [8.44, 0.9, 7.16], "Zr107": [4.62, 9.93, 8.41], "Zr108": [5.67, 6.0, 8.92], "Al109": [2.89, 7.39, 10.3]}}, "gap_in_hse06_ev": 4.98, "gap_in_r2scan_ev": 3.82, "levels": [{"charges": "+3/+2", "above_valence_edge_in_hse06_ev": 3.97, "below_conduction_edge_in_hse06_ev": 1.01, "above_valence_edge_in_r2scan_ev": 3.2}, {"charges": "+2/+1", "above_valence_edge_in_hse06_ev": 3.93, "below_conduction_edge_in_hse06_ev": 1.04, "above_valence_edge_in_r2scan_ev": 3.18}, {"charges": "+3/+1", "above_valence_edge_in_hse06_ev": 3.95, "below_conduction_edge_in_hse06_ev": 1.03, "above_valence_edge_in_r2scan_ev": 3.19}], "vertical_levels": [{"from_charge": "+1", "to_charge": "+2", "above_valence_edge_in_hse06_ev": 2.91, "below_conduction_edge_in_hse06_ev": 2.06}], "u_by_charge_in_hse06_ev": {"+2": -0.03}, "states_in_hse06": [{"charge": "+3", "unpaired_electrons": 0, "lowest_of_the_charges_tried_at_fermi_levels": "below 3.95 eV", "formation_energy_in_r2scan_ev": -8.88, "correction_included_in_hse06_ev": 1.03, "bonds_of_the_added_Al": "O at 1.74, O at 1.75, O at 1.75, O at 1.79 Å", "unpaired_electrons_tried_in_either_method": [0], "starts": {"HSE06": 1, "r²SCAN": 11}, "largest_force_ev_per_angstrom": 0.02, "relaxed_positions_of_atoms_that_moved_over_0.15_angstrom": {"O1": [5.3, 8.78, 8.59], "O2": [8.7, 9.54, 6.89], "O4": [1.2, 2.77, 8.67], "O7": [1.59, 3.16, 3.02], "O8": [6.47, 7.14, 5.66], "O13": [9.09, 2.91, 6.69], "O16": [11.11, 1.41, 0.68], "O18": [6.46, 10.74, 7.45], "O19": [3.96, 9.09, 10.84], "O23": [4.56, 5.15, 10.67], "O24": [4.59, 9.36, 6.13], "O27": [6.78, 1.96, 5.91], "O28": [7.01, 5.01, 1.57], "O31": [3.05, 0.58, 9.74], "O32": [7.32, -1.41, 10.32], "O33": [5.9, 2.61, 0.44], "O34": [9.72, 8.12, 8.99], "O38": [4.1, 3.69, 6.3], "O39": [7.56, 5.01, 9.81], "O41": [8.82, 8.13, 0.84], "O44": [6.92, 4.59, 4.76], "O50": [5.36, 1.07, 9.25], "O52": [4.86, 2.0, 4.02], "O55": [1.83, 5.39, 9.37], "O58": [6.16, 7.05, 10.59], "O59": [8.27, 1.54, 0.5], "O60": [2.17, 0.83, 4.1], "O62": [3.82, 1.21, 1.55], "O63": [4.24, 1.13, 6.71], "O66": [2.41, 3.07, 0.44], "O70": [7.22, 7.06, 8.27], "O71": [0.38, 10.44, 9.33], "O72": [4.28, 6.24, 7.54], "Zr73": [10.56, 9.53, 7.75], "Zr77": [8.6, 4.16, 8.19], "Zr79": [5.55, 2.58, 7.58], "Zr81": [8.32, 7.23, 10.05], "Zr82": [1.69, 1.51, 1.88], "Zr85": [10.84, 1.58, 9.57], "Zr86": [5.45, 11.17, 5.32], "Zr94": [8.0, 6.28, 4.12], "Zr95": [2.35, 3.96, 7.64], "Zr97": [2.37, 5.05, 0.29], "Zr103": [6.76, 8.65, 7.08], "Zr104": [4.12, 2.17, 10.52], "Zr107": [4.18, 10.42, 8.12], "Zr108": [5.62, 5.72, 8.94], "Al109": [5.57, 8.67, 10.3]}}, {"charge": "+2", "unpaired_electrons": 1, "carriers": "on or beside the defect", "formation_energy_in_r2scan_ev": -5.68, "correction_included_in_hse06_ev": 0.54, "bonds_of_the_added_Al": "O at 1.77, O at 1.77, O at 1.78, O at 1.81 Å", "atoms_with_most_spin": [{"atom": "Zr107", "spin": 0.34, "from_the_added_atom_angstrom": 2.9, "bonds": "O at 2.08, O at 2.10, O at 2.21, O at 2.23, O at 2.27, O at 2.28, O at 2.33 Å"}, {"atom": "Al109", "spin": 0.16}, {"atom": "Zr80", "spin": 0.13, "from_the_added_atom_angstrom": 3.1, "bonds": "O at 2.07, O at 2.09, O at 2.09, O at 2.12, O at 2.24, O at 2.28, O at 2.35 Å"}], "unpaired_electrons_tried_in_either_method": [1], "starts": {"HSE06": 2, "r²SCAN": 19}, "largest_force_ev_per_angstrom": 0.01, "relaxed_positions_of_atoms_that_moved_over_0.15_angstrom": {"O1": [5.32, 8.35, 8.55], "O4": [1.19, 2.78, 8.67], "O13": [9.1, 2.92, 6.7], "O14": [3.41, 6.05, 1.8], "O18": [6.59, 10.57, 7.81], "O19": [3.97, 8.93, 10.9], "O24": [4.68, 9.35, 6.18], "O28": [7.05, 5.05, 1.6], "O31": [3.18, 0.5, 9.86], "O32": [7.42, -1.47, 10.34], "O33": [5.78, 2.74, 0.58], "O34": [9.78, 8.16, 9.05], "O39": [7.51, 5.0, 9.83], "O50": [5.38, 1.3, 9.23], "O55": [1.82, 5.4, 9.36], "O56": [7.42, 2.33, 8.53], "O58": [6.27, 7.11, 10.66], "O60": [2.17, 0.81, 4.1], "O63": [4.35, 1.08, 6.8], "O66": [2.41, 3.12, 0.46], "O70": [7.43, 7.01, 8.25], "O71": [0.46, 10.48, 9.34], "O72": [4.2, 6.13, 7.47], "Zr73": [10.6, 9.55, 7.78], "Zr77": [8.56, 4.18, 8.22], "Zr79": [5.51, 2.64, 7.62], "Zr81": [8.37, 7.25, 10.1], "Zr82": [1.67, 1.5, 1.88], "Zr86": [5.42, 11.18, 5.31], "Zr94": [7.99, 6.25, 4.12], "Zr95": [2.35, 3.98, 7.65], "Zr97": [2.39, 5.09, 0.27], "Zr103": [6.86, 8.59, 7.09], "Zr107": [4.37, 10.34, 8.25], "Al109": [5.61, 8.72, 10.26]}}, {"charge": "+1", "unpaired_electrons": 0, "carriers": "on or beside the defect", "lowest_of_the_charges_tried_at_fermi_levels": "above 3.95 eV", "formation_energy_in_r2scan_ev": -2.5, "correction_included_in_hse06_ev": 0.19, "bonds_of_the_added_Al": "O at 1.80, O at 1.82, O at 1.84, O at 1.86 Å", "unpaired_electrons_tried_in_either_method": [0, 2], "starts": {"HSE06": 1, "r²SCAN": 33}, "largest_force_ev_per_angstrom": 0.012, "relaxed_positions_of_atoms_that_moved_over_0.15_angstrom": {"O1": [5.35, 8.29, 8.51], "O4": [1.16, 2.79, 8.66], "O13": [9.12, 2.94, 6.7], "O14": [3.41, 6.04, 1.79], "O18": [6.6, 10.59, 7.77], "O19": [3.96, 8.86, 10.94], "O24": [4.69, 9.35, 6.15], "O27": [6.82, 1.87, 5.97], "O28": [7.04, 5.08, 1.57], "O31": [3.2, 0.48, 9.89], "O32": [7.53, -1.49, 10.36], "O34": [9.8, 8.17, 9.06], "O38": [4.08, 3.66, 6.28], "O39": [7.48, 5.02, 9.83], "O50": [5.37, 1.38, 9.2], "O52": [4.86, 1.99, 4.03], "O55": [1.81, 5.4, 9.35], "O56": [7.42, 2.35, 8.5], "O58": [6.27, 7.19, 10.66], "O60": [2.17, 0.81, 4.09], "O63": [4.36, 1.1, 6.79], "O66": [2.4, 3.13, 0.45], "O70": [7.48, 7.02, 8.24], "O71": [0.49, 10.5, 9.34], "O72": [4.18, 6.12, 7.46], "Zr73": [10.61, 9.57, 7.79], "Zr77": [8.54, 4.19, 8.22], "Zr79": [5.5, 2.67, 7.6], "Zr80": [7.13, 0.53, 9.88], "Zr81": [8.37, 7.27, 10.11], "Zr82": [1.66, 1.49, 1.87], "Zr86": [5.43, 11.19, 5.32], "Zr93": [2.01, 9.54, 10.26], "Zr94": [7.99, 6.25, 4.1], "Zr97": [2.4, 5.1, 0.26], "Zr103": [6.88, 8.59, 7.07], "Zr107": [4.42, 10.36, 8.28], "Al109": [5.62, 8.86, 10.2]}}]}